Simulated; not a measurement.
{"formula": "NaGaO2", "space_group": "R-3m", "property": "spin–orbit splittings at the band edges", "method": {"name": "r²SCAN with spin–orbit coupling", "program": "dft", "known_error": "In our tests on 11 semiconductors with no atom heavier than tellurium, r²SCAN's split-off energies were typically 5% under the measured ones (in Carrier and Wei, arXiv:cond-mat/0403409), while its gaps are usually too narrow, and its spin splittings have had only one test against measurement (Sakano et al., arXiv:1205.3005)."}, "notes": ["The bands, and so the gap, were made self-consistent with spin–orbit coupling, with no atom moved.", "The crystal has an inversion, which with time reversal keeps every level twofold, so no band's spins are split.", "Coordinates of k are in the reciprocal axes of the conventional cell.", "The remaining notes are on the crystal's structure and ground state.", "The gap in r²SCAN is typically 20 to 30% too narrow, by our tests."], "structure": {"cell": {"a": 2.977, "c": 15.946}, "sites": [["Na", "3a", 0, 0, 0], ["Ga", "3b", 0, 0, 0.5], ["O", "6c", 0, 0, 0.2328]], "relaxed_in": "r²SCAN", "starting_structure": "a calculated one from the Materials Cloud three-dimensional crystals database, as copied in the data set Massive Atomic Diversity"}, "values": {"r²SCAN_gap_without_the_coupling_eV": 4.04, "r²SCAN_gap_with_the_coupling_eV": 4.04, "valence_top_at": "near k = (0, 0.17, 0.83)", "conduction_bottom_at": "Γ", "valence_spin_splitting_meV": 0, "valence_spin_splitting_coefficient_α_eV_Å": 0, "conduction_spin_splitting_meV": 0, "conduction_spin_splitting_coefficient_α_eV_Å": 0}, "ground_state": {"method": "r²SCAN", "program": "dft", "energy_above_hull_meV_per_atom": 16, "magnetic_order": "none"}, "notes_on_the_results": {"notes": ["Without the coupling, neither edge is a threefold level that lies clear of the other bands, so no split-off energy is given.", "The remaining notes are on the crystal's structure and ground state.", "The crystal lies 16 meV per atom above another structure of this formula, a measured one (COD 1535667) in space group Pna2_1."]}, "run_times": {"this_property": ["r²SCAN+SOC single point with band energies (4 atoms, 256 k-points, with a search for the band edges over many further k-points): 9 s on 4 vCPUs (AMD EPYC)."]}}